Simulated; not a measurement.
{"series": "Core levels after a step on β-Si₃N₄(0001) with 6.0 NH₂ and 6.0 NH per nm²: SiH₂L₂ binds at N–H and loses L as HL", "what_changes": "the ligand L", "about": "These values are gathered from the members' own records, and the series may have further members that aren't given here. A pair of members is compared in the methods that have both. The methods disagree on it if two put it in opposite orders, each by more than any stated margin, and it's otherwise too close to tell if one is within that margin. Signs are counted likewise. A percentage is null where the mean size is within the margin. Agreement between methods doesn't show that they're right.", "quantities": [{"quantity": "Si 2p3/2 binding energy from the clean face's vacuum level, in eV", "methods_and_checks": ["Plane-wave PAW DFT in VASP 6.6.1, as the difference of total energies with and without a core hole, corrected on a surface for the hole's periodic images. Each functional takes the same structure, which r²SCAN+rVV10 in our DFT code relaxed, mostly from a learned potential's proposal. Each element's binding energies are tied to one measured line, so the functionals' agreement on their size shows little, and it's their changes between members that test them. The runs have a frozen core, and on our test molecules r²SCAN's 2p shifts of Al, Si, P and S were on average 6 to 7% larger than all-electron PySCF's, by up to 0.6 eV, and some metals' were off by as large a share or more. A small shift whose initial- and final-state parts nearly cancel can be off by a larger one. A member with unlike atoms of an element gives the sort that its note names. Unless the quantity names an element, that atom can be of another element from one member to the next, as the one that binds comes first. Outside metals each face has its own zero, its vacuum level, so a change of binding energy between faces includes that of their potentials, and spectra wouldn't show it as it stands. Members can differ in their site and coverage, and their own records have the known errors."], "members": [{"member": "Cl", "note": "2p3/2 of Si in ClH2Si, bonded to 2 H and Cl, and to N of the surface; its sort is unchecked against measurements", "r²SCAN": 105.92, "HSE06": 105.97, "PBEsol": 105.78}, {"member": "I", "note": "2p3/2 of Si in H2ISi, bonded to 2 H and I, and to N of the surface; its sort is unchecked against measurements", "r²SCAN": 105.66, "HSE06": 105.72, "PBEsol": 105.56}, {"member": "NEt₂", "note": "2p3/2 of Si in C4H12NSi, bonded to 2 H and N, and to N of the surface; its sort is unchecked against measurements", "r²SCAN": 105.02, "HSE06": 105.05, "PBEsol": 104.93}, {"member": "NHtBu", "note": "2p3/2 of Si in C4H12NSi, bonded to 2 H and N, and to N of the surface; its sort is unchecked against measurements", "r²SCAN": 105.12, "HSE06": 105.15, "PBEsol": 105.03}], "agreement": {"margin": 0.1, "all methods": {"on_each_member's_sign": {"agree": 4, "disagree": 0}, "on_each_pair's_order": {"agree": 5, "disagree": 0, "too_close_to_tell": 1}}, "HSE06 against r²SCAN": {"on_each_member's_sign": {"agree": 4, "disagree": 0}, "on_each_pair's_order": {"agree": 5, "disagree": 0, "too_close_to_tell": 1}, "mean_difference": 0.0425, "mean_absolute_difference_as_percent_of_the_mean_size": 0.0, "mean_absolute_difference_in_changes_between_members_as_percent_of_their_mean_size": 3.4}, "PBEsol against r²SCAN": {"on_each_member's_sign": {"agree": 4, "disagree": 0}, "on_each_pair's_order": {"agree": 5, "disagree": 0, "too_close_to_tell": 1}, "mean_difference": -0.105, "mean_absolute_difference_as_percent_of_the_mean_size": 0.1, "mean_absolute_difference_in_changes_between_members_as_percent_of_their_mean_size": 4.9}}}, {"quantity": "shift from the substrate's own line, of a surface atom that the species has changed, in eV", "methods_and_checks": ["Plane-wave PAW DFT in VASP 6.6.1, as the difference of total energies with and without a core hole, corrected on a surface for the hole's periodic images. Each functional takes the same structure, which r²SCAN+rVV10 in our DFT code relaxed, mostly from a learned potential's proposal. Each element's binding energies are tied to one measured line, so the functionals' agreement on their size shows little, and it's their changes between members that test them. The runs have a frozen core, and on our test molecules r²SCAN's 2p shifts of Al, Si, P and S were on average 6 to 7% larger than all-electron PySCF's, by up to 0.6 eV, and some metals' were off by as large a share or more. A small shift whose initial- and final-state parts nearly cancel can be off by a larger one. A member with unlike atoms of an element gives the sort that its note names. Unless the quantity names an element, that atom can be of another element from one member to the next, as the one that binds comes first. Outside metals each face has its own zero, its vacuum level, so a change of binding energy between faces includes that of their potentials, and spectra wouldn't show it as it stands. Members can differ in their site and coverage, and their own records have the known errors."], "members": [{"member": "Cl", "note": "1s of surface N bonded to H and Si, and to Si of the species; its sort is unchecked against measurements", "r²SCAN": 1.23, "HSE06": 1.23, "PBEsol": 1.17}, {"member": "I", "note": "1s of surface N bonded to H and Si, and to Si of the species; its sort is unchecked against measurements", "r²SCAN": 1.13, "HSE06": 1.14, "PBEsol": 1.07}, {"member": "NEt₂", "note": "1s of surface N bonded to H and Si, and to Si of the species; its sort is unchecked against measurements", "r²SCAN": 1.0, "HSE06": 0.98, "PBEsol": 0.94}, {"member": "NHtBu", "note": "1s of surface N bonded to H and Si, and to Si of the species; its sort is unchecked against measurements", "r²SCAN": 0.96, "HSE06": 0.97, "PBEsol": 0.91}], "agreement": {"margin": 0.1, "all methods": {"on_each_member's_sign": {"agree": 4, "disagree": 0}, "on_each_pair's_order": {"agree": 4, "disagree": 0, "too_close_to_tell": 2}}, "HSE06 against r²SCAN": {"on_each_member's_sign": {"agree": 4, "disagree": 0}, "on_each_pair's_order": {"agree": 4, "disagree": 0, "too_close_to_tell": 2}, "mean_difference": 0.0, "mean_absolute_difference_as_percent_of_the_mean_size": 0.9, "mean_absolute_difference_in_changes_between_members_as_percent_of_their_mean_size": 10.6}, "PBEsol against r²SCAN": {"on_each_member's_sign": {"agree": 4, "disagree": 0}, "on_each_pair's_order": {"agree": 4, "disagree": 0, "too_close_to_tell": 2}, "mean_difference": -0.0575, "mean_absolute_difference_as_percent_of_the_mean_size": 5.3, "mean_absolute_difference_in_changes_between_members_as_percent_of_their_mean_size": 3.2}}}, {"quantity": "N 1s binding energy from the clean face's vacuum level, in eV", "methods_and_checks": ["Plane-wave PAW DFT in VASP 6.6.1, as the difference of total energies with and without a core hole, corrected on a surface for the hole's periodic images. Each functional takes the same structure, which r²SCAN+rVV10 in our DFT code relaxed, mostly from a learned potential's proposal. Each element's binding energies are tied to one measured line, so the functionals' agreement on their size shows little, and it's their changes between members that test them. The runs have a frozen core, and on our test molecules r²SCAN's 2p shifts of Al, Si, P and S were on average 6 to 7% larger than all-electron PySCF's, by up to 0.6 eV, and some metals' were off by as large a share or more. A small shift whose initial- and final-state parts nearly cancel can be off by a larger one. A member with unlike atoms of an element gives the sort that its note names. Unless the quantity names an element, that atom can be of another element from one member to the next, as the one that binds comes first. Outside metals each face has its own zero, its vacuum level, so a change of binding energy between faces includes that of their potentials, and spectra wouldn't show it as it stands. Members can differ in their site and coverage, and their own records have the known errors."], "members": [{"member": "NEt₂", "note": "1s of N in C4H12NSi, bonded to 2 C and Si; its sort is unchecked against measurements", "r²SCAN": 402.53, "HSE06": 402.55, "PBEsol": 402.65}, {"member": "NHtBu", "note": "1s of N in C4H12NSi, bonded to H, C and Si; its sort is unchecked against measurements", "r²SCAN": 402.43, "HSE06": 402.43, "PBEsol": 402.49}], "agreement": {"margin": 0.1, "all methods": {"on_each_member's_sign": {"agree": 2, "disagree": 0}, "on_each_pair's_order": {"agree": 0, "disagree": 0, "too_close_to_tell": 1}}, "HSE06 against r²SCAN": {"on_each_member's_sign": {"agree": 2, "disagree": 0}, "on_each_pair's_order": {"agree": 0, "disagree": 0, "too_close_to_tell": 1}, "mean_difference": 0.01, "mean_absolute_difference_as_percent_of_the_mean_size": 0.0, "mean_absolute_difference_in_changes_between_members_as_percent_of_their_mean_size": null}, "PBEsol against r²SCAN": {"on_each_member's_sign": {"agree": 2, "disagree": 0}, "on_each_pair's_order": {"agree": 0, "disagree": 0, "too_close_to_tell": 1}, "mean_difference": 0.09, "mean_absolute_difference_as_percent_of_the_mean_size": 0.0, "mean_absolute_difference_in_changes_between_members_as_percent_of_their_mean_size": null}}}, {"quantity": "C 1s binding energy from the clean face's vacuum level, in eV", "methods_and_checks": ["Plane-wave PAW DFT in VASP 6.6.1, as the difference of total energies with and without a core hole, corrected on a surface for the hole's periodic images. Each functional takes the same structure, which r²SCAN+rVV10 in our DFT code relaxed, mostly from a learned potential's proposal. Each element's binding energies are tied to one measured line, so the functionals' agreement on their size shows little, and it's their changes between members that test them. The runs have a frozen core, and on our test molecules r²SCAN's 2p shifts of Al, Si, P and S were on average 6 to 7% larger than all-electron PySCF's, by up to 0.6 eV, and some metals' were off by as large a share or more. A small shift whose initial- and final-state parts nearly cancel can be off by a larger one. A member with unlike atoms of an element gives the sort that its note names. Unless the quantity names an element, that atom can be of another element from one member to the next, as the one that binds comes first. Outside metals each face has its own zero, its vacuum level, so a change of binding energy between faces includes that of their potentials, and spectra wouldn't show it as it stands. Members can differ in their site and coverage, and their own records have the known errors."], "members": [{"member": "NEt₂", "note": "1s of C in C4H12NSi, bonded to 2 H, N and C; its sort is unchecked against measurements", "r²SCAN": 289.96, "HSE06": 289.99, "PBEsol": 289.95}, {"member": "NHtBu", "note": "1s of C in C4H12NSi, bonded to N and 3 C; its sort is unchecked against measurements", "r²SCAN": 290.51, "HSE06": 290.57, "PBEsol": 290.59}], "agreement": {"margin": 0.1, "all methods": {"on_each_member's_sign": {"agree": 2, "disagree": 0}, "on_each_pair's_order": {"agree": 1, "disagree": 0}}, "HSE06 against r²SCAN": {"on_each_member's_sign": {"agree": 2, "disagree": 0}, "on_each_pair's_order": {"agree": 1, "disagree": 0}, "mean_difference": 0.045, "mean_absolute_difference_as_percent_of_the_mean_size": 0.0, "mean_absolute_difference_in_changes_between_members_as_percent_of_their_mean_size": 5.5}, "PBEsol against r²SCAN": {"on_each_member's_sign": {"agree": 2, "disagree": 0}, "on_each_pair's_order": {"agree": 1, "disagree": 0}, "mean_difference": 0.035, "mean_absolute_difference_as_percent_of_the_mean_size": 0.0, "mean_absolute_difference_in_changes_between_members_as_percent_of_their_mean_size": 16.4}}}]}